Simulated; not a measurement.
{"defect": "a vacancy of Ge", "place": "5.1 Å into the Ge from interface 1, the (001) interface of Ge under Si", "stack": "Ge on Si(001)", "series": ["the Ge vacancy in a stack of Ge on Si(001), by its depth at interface 1, the (001) interface of Ge under Si"], "model": "The clean cell has 240 atoms and is 12.2 × 12.2 Å in the plane. It repeats 17 Å of Ge and 16 Å of Si, with no vacuum. The cell is a coherent (001) superlattice of 17 Å of Ge and 16 Å of Si, with Si's r²SCAN lattice constant in the plane (a = 5.444 Å). The Ge is compressed by 4.1%. It was built from the ideal lattices, and r²SCAN relaxed its atoms and its period.", "method": "Plane-wave PAW DFT in our DFT code, with waves that fade out about a cutoff of 510 eV and end at 561, the one k-point (¼, ¼, ¼) and 0.01 eV of Gaussian smearing. The meta-GGA r²SCAN and the screened hybrid HSE06 each relaxed all the atoms, at a fixed lattice. The learned potential PET-MAD, which knows no charge, relaxed 62 starts near this site and proposed 12 forms. Rough neutral single points, and then the relaxed states' orbitals, suggested which charges could be stable with the Fermi level between about -0.2 and 1.1 eV on HSE06's scale below. No charge past ±4 was tried, nor past ±2 in a cell that differs from the clean one only by an O atom or an added H. r²SCAN relaxed the likeliest forms, and some that were built by rule, with the charge 0, −1, −2, −3 or −4. In each charge that it held, it also relaxed any new form among the lowest two that another learned potential found from those forms and 32 or more distortions. That search had two rounds, whose starts and forms are counted together, repeats included. The second had more and other distortions, and handed up to twice as many forms to r²SCAN. HSE06 relaxed the lowest of them and further starts, with the charge 0, −1 or −2. Each charge's lowest state was then solved again, in every functional, with a free spin and a search for lower electronic states. A charge counts only if it stays at the defect. Its periodic images are removed by this study's own solution of Komsa and Pasquarello's model, with a Gaussian charge and a fitted dipole between layers of calculated permittivity, lined up at the far atoms. As a check, HSE06 relaxed each state again in a cell of twice the area, without that search. A layer's band edges are calculated apart, in the same functional on a k-mesh, and lined up by the potential at its inner atoms. They are the bulk material's, and lack a thin layer's confinement, though a monolayer's are those of the lone sheet. A crystal's have r²SCAN's shift from spin–orbit coupling, which nothing else has, and a glass's lie in the tails of its bands. No energy has vibrations or temperature.", "known_errors": "Against 10 measured levels of dangling bonds at Si and SiC under SiO₂, HSE06 was 0.58 eV off on average (28% of the gap). That failed our check, as it did no better between like cases than predicting no change. On Si its +1/0 levels were on average 0.31 eV too low (28%), and its 0/−1 levels 0.13 eV too high (12%). On SiC those of a C adatom over a second-layer C, which may not be the measured centre, were 2.01 eV too high (62%). Against 46 measured levels of main-group defects in bulk crystals, placed in the middle of such stacks' channels, HSE06 gave a value for 43, and was 0.13 eV off on average (7% of the gap). That missed our marks, but beat predicting no change between like cases. Against 24 measured levels of transition metals placed likewise, HSE06 was 0.18 eV off on average (13% of the gap). That passed our check. Against 7 measured valence offsets of heterojunctions, HSE06 was 0.12 eV off on average (23% of their size). That missed our marks, but beat predicting no change between like cases. HSE06's isotropic hyperfine couplings were a median of 22% from 9 measured ones. That missed our marks, but beat predicting no change between like cases. This stack's HSE06 barrier for holes from Ge into Si, as a mean over its interfaces, is 0.19 eV (24%) over the median of 2 laboratories' measurements. A 4×4 k-mesh moved r²SCAN's formation energies of seven defects by up to 0.03 eV (about 1%) in a stack on Si that is 12 Å wide, and a Si vacancy's by 0.18 eV (about 5%) in one of 11 Å. The search for forms had one round unless the method says two, and it can miss a lower one, above all in a glass. After one round, a harder search put some charge over 0.1 eV lower in r²SCAN in 18 of 70 random defects, by 0.55 eV on average (19% of those formation energies) and up to 1.3. After two, a third round did so in 8 of 50 others, by 0.47 eV on average (23% of those formation energies) and up to 1.0. A state with fewer than two unpaired electrons had our DFT code's light search for lower electronic states, and its standard one lowered none of 180 such states. In 139 defects, VASP's r²SCAN levels on the same structures differed by 0.02 eV on average (0.8% of the first layer's HSE06 gap).", "notes": ["In HSE06 the conduction band of Si reaches into the gap of Ge, to 0.16 eV, so a level or a Fermi level over that lies in that band."], "conventions": "Edges, levels and orbitals count from each functional's own valence edge of Ge, where that layer comes nearest to the defect. A formation energy has the Fermi level there, and exchanges atoms with Ge. A solid element has its r²SCAN structure, a dense k-mesh, and no spin unless it's Cr, Mn, Fe, Co or Ni. Atoms keep their numbers in the clean stack. The near atoms' places count from the defect's centre, with z across the layers. Each is at its periodic image nearest that, so a bond may cross the cell's edge. An IAO charge is an atom's charge in our DFT code's intrinsic atomic orbitals. A distortion includes any shift of whole layers against each other, which so small a cell can exaggerate.", "the_site_in_the_clean_stack_in_HSE06": {"atoms": [{"atom": "Ge82", "bonds_angstrom": ["Ge 2.417", "Ge 2.417", "Ge 2.417", "Ge 2.417"], "bond_angles_degrees": [105.5, 105.6, 111.4, 111.5, 111.5, 111.5], "iao_charge": 0.0}], "distances_between_its_neighbours_angstrom": [3.85, 3.85, 3.99, 3.99, 3.99, 4.0]}, "band_edges_eV": {"HSE06": {"Ge": {"valence": 0.0, "conduction": 0.45}, "Si": {"valence": -0.96, "conduction": 0.16}}, "HISS": {"Ge": {"valence": 0.0, "conduction": 0.66}, "Si": {"valence": -1.03, "conduction": 0.38}}, "TASK": {"Ge": {"valence": 0.0, "conduction": 0.56}, "Si": {"valence": -0.94, "conduction": 0.07}}, "r²SCAN": {"Ge": {"valence": 0.0, "conduction": 0.18}, "Si": {"valence": -0.9, "conduction": -0.15}}, "G₀W₀ from HSE06, in the bulk crystal, on HSE06's scale, with no like correction to the defect's levels": {"known_error": "G₀W₀'s edges aren't shown to be better than the hybrids'.", "Ge": {"valence": -0.54, "conduction": 0.08}, "Si": {"valence": -1.51, "conduction": -0.11}}}, "lowest held charges as the Fermi level rises through the gap of Ge": {"HSE06": ["0", "−1", "−2"], "HISS": ["0", "−1", "−2"], "TASK": ["−1", "−2"], "r²SCAN": ["−1", "−2"]}, "charge_transition_levels": [{"charges": "0/−1", "eV": {"HSE06": 0.07, "HISS": 0.22, "TASK": -0.03, "r²SCAN": -0.12}, "against Ge": {"in the gap": ["HSE06", "HISS"], "under the valence edge": ["TASK", "r²SCAN"]}, "in_HSE06": {"both_charges_can_be_the_lowest": true, "mass_weighted_distortion_angstrom_root_u": 3.1, "from the edges of Ge, eV": {"over_valence": 0.07, "under_conduction": 0.37}, "from the edges of Si, eV": {"over_valence": 1.03, "under_conduction": 0.09}, "at the fixed atoms of charge 0": {"vertical_level_eV": 0.18, "relaxation_energy_eV": 0.11}, "at the fixed atoms of charge −1": {"vertical_level_eV": -0.04, "relaxation_energy_eV": 0.11}, "eV in a cell of twice the area": 0.12}}, {"charges": "−1/−2", "eV": {"HSE06": 0.28, "HISS": 0.5, "TASK": 0.24, "r²SCAN": 0.08}, "against Ge": {"in the gap": ["HSE06", "HISS", "TASK", "r²SCAN"]}, "in_HSE06": {"both_charges_can_be_the_lowest": true, "mass_weighted_distortion_angstrom_root_u": 3.2, "from the edges of Ge, eV": {"over_valence": 0.28, "under_conduction": 0.17}, "from the edges of Si, eV": {"over_valence": 1.24, "under_conduction": -0.12}, "at the fixed atoms of charge −2": {"vertical_level_eV": 0.15, "relaxation_energy_eV": 0.13}, "eV in a cell of twice the area": 0.32}}], "U = E(q+1) + E(q−1) − 2E(q), in eV, by q": {"−1": {"HSE06": 0.21, "HISS": 0.28, "TASK": 0.27, "r²SCAN": 0.2}}, "charge_states": [{"charge": "0", "formation_energy_eV": {"HSE06": 1.71, "HISS": 2.48, "r²SCAN": 1.62}, "in_HSE06": {"net_spin_moment_mu_B": 0, "atoms": [{"atom": "Ge78", "bonds_angstrom": {"Ge63": 2.442, "Ge67": 2.446, "Ge88": 2.562}, "bond_angles_degrees": [99.4, 100.5, 100.7], "iao_charge": -0.03, "iao_charge_in_the_clean_stack": 0.0}, {"atom": "Ge72", "bonds_angstrom": {"Ge62": 2.442, "Ge70": 2.446, "Ge90": 2.562}, "bond_angles_degrees": [99.4, 100.5, 100.7], "iao_charge": -0.02, "iao_charge_in_the_clean_stack": 0.0}, {"atom": "Ge93", "bonds_angstrom": {"Ge110": 2.444, "Ge103": 2.446, "Ge86": 2.566, "Ge97": 2.802}, "bond_angles_degrees": [99.4, 100.5, 101.2, 101.5, 101.6, 145.8], "iao_charge": -0.01, "iao_charge_in_the_clean_stack": 0.0}, {"atom": "Ge97", "bonds_angstrom": {"Ge107": 2.444, "Ge102": 2.445, "Ge87": 2.566, "Ge93": 2.802}, "bond_angles_degrees": [99.3, 100.5, 101.2, 101.5, 101.6, 145.8], "iao_charge": -0.01, "iao_charge_in_the_clean_stack": 0.0}], "distances_across_the_defect_angstrom": {"Ge93–Ge97": 2.8, "Ge78–Ge72": 2.82, "Ge78–Ge93": 3.53, "Ge72–Ge97": 3.53, "Ge72–Ge93": 3.54, "Ge78–Ge97": 3.54}, "new_bonds_angstrom": {"Ge93–Ge97": 2.8}, "largest_move_of_a_host_atom_angstrom": {"within 5 Å": 0.52, "beyond": 0.2}, "localised_orbitals": [{"eV": 0.2, "spin": "both", "filling": 0.0, "share_on_the_near_atoms": 0.54, "largest_shares": {"Ge93": 0.13, "Ge97": 0.13, "Ge87": 0.06, "Ge86": 0.06}}, {"eV": 0.24, "spin": "both", "filling": 0.0, "share_on_the_near_atoms": 0.5, "largest_shares": {"Ge72": 0.12, "Ge78": 0.12, "Ge88": 0.06, "Ge90": 0.06}}], "included_correction_for_periodic_images_eV": 0.0, "near_atoms_angstrom": {"Ge78": [1.33, 0.46, -1.45], "Ge72": [-1.33, -0.46, -1.45], "Ge93": [-0.45, 1.33, 1.48], "Ge97": [0.45, -1.33, 1.48], "Ge86": [-1.16, 3.33, 0.03], "Ge87": [1.16, -3.33, 0.03], "Ge88": [3.34, 1.17, -0.02], "Ge90": [-3.34, -1.17, -0.02], "Ge67": [2.4, -1.17, -2.93], "Ge70": [-2.4, 1.17, -2.93], "Ge63": [1.19, 2.39, -2.93], "Ge62": [-1.19, -2.4, -2.93], "Ge110": [-2.4, 1.18, 2.95], "Ge107": [2.4, -1.18, 2.95], "Ge103": [1.18, 2.4, 2.95], "Ge102": [-1.18, -2.4, 2.95], "Ge73": [0.57, 4.21, -1.45]}}, "change of HSE06's formation energy in a cell of twice the area, eV": -0.01}, {"charge": "−1", "formation_energy_eV": {"HSE06": 1.78, "HISS": 2.7, "r²SCAN": 1.5}, "in_HSE06": {"net_spin_moment_mu_B": 1, "atoms": [{"atom": "Ge78", "bonds_angstrom": {"Ge63": 2.449, "Ge67": 2.451, "Ge88": 2.561, "Ge72": 2.785}, "bond_angles_degrees": [99.5, 99.8, 100.6, 101.4, 101.8, 146.5], "iao_charge": 0.0, "iao_charge_in_the_clean_stack": 0.0}, {"atom": "Ge72", "bonds_angstrom": {"Ge62": 2.45, "Ge70": 2.451, "Ge90": 2.561, "Ge78": 2.785}, "bond_angles_degrees": [99.5, 99.8, 100.6, 101.4, 101.7, 146.5], "iao_charge": 0.0, "iao_charge_in_the_clean_stack": 0.0}, {"atom": "Ge93", "bonds_angstrom": {"Ge110": 2.452, "Ge103": 2.457, "Ge86": 2.527}, "bond_angles_degrees": [97.0, 99.0, 100.3], "iao_charge": -0.09, "iao_charge_in_the_clean_stack": 0.0}, {"atom": "Ge97", "bonds_angstrom": {"Ge107": 2.452, "Ge102": 2.456, "Ge87": 2.527}, "bond_angles_degrees": [97.0, 99.0, 100.3], "iao_charge": -0.09, "iao_charge_in_the_clean_stack": 0.0}], "distances_across_the_defect_angstrom": {"Ge78–Ge72": 2.79, "Ge93–Ge97": 2.92, "Ge72–Ge93": 3.43, "Ge78–Ge97": 3.43, "Ge72–Ge97": 3.44, "Ge78–Ge93": 3.44}, "new_bonds_angstrom": {"Ge72–Ge78": 2.79}, "largest_move_of_a_host_atom_angstrom": {"within 5 Å": 0.53, "beyond": 0.2}, "hirshfeld_spins": {"Ge93": 0.16, "Ge97": 0.16, "Ge86": 0.07, "Ge87": 0.07}, "hyperfine_couplings_MHz": [{"atom": "Ge97", "isotope": "Ge-73", "isotropic": -221.1, "principal_values": [-232.1, -216.8, -214.4]}, {"atom": "Ge93", "isotope": "Ge-73", "isotropic": -221.0, "principal_values": [-232.0, -216.7, -214.2]}, {"atom": "Ge87", "isotope": "Ge-73", "isotropic": -49.6, "principal_values": [-57.1, -46.2, -45.4]}, {"atom": "Ge86", "isotope": "Ge-73", "isotropic": -49.4, "principal_values": [-56.9, -46.1, -45.2]}], "localised_orbitals": [{"eV": -0.04, "spin": "up", "filling": 1.0, "share_on_the_near_atoms": 0.52, "largest_shares": {"Ge93": 0.12, "Ge97": 0.12, "Ge86": 0.06, "Ge87": 0.06}}, {"eV": 0.42, "spin": "down", "filling": 0.0, "share_on_the_near_atoms": 0.53, "largest_shares": {"Ge93": 0.1, "Ge97": 0.1, "Ge87": 0.05, "Ge86": 0.05}}, {"eV": 0.45, "spin": "down", "filling": 0.0, "share_on_the_near_atoms": 0.41, "largest_shares": {"Ge78": 0.07, "Ge72": 0.07, "Ge88": 0.04, "Ge90": 0.04}}], "included_correction_for_periodic_images_eV": 0.02, "near_atoms_angstrom": {"Ge72": [-1.32, -0.44, -1.42], "Ge78": [1.32, 0.44, -1.42], "Ge97": [0.48, -1.38, 1.36], "Ge93": [-0.48, 1.38, 1.36], "Ge88": [3.34, 1.14, 0.0], "Ge90": [-3.34, -1.14, 0.0], "Ge86": [-1.2, 3.43, 0.06], "Ge87": [1.2, -3.43, 0.06], "Ge62": [-1.18, -2.39, -2.9], "Ge63": [1.18, 2.39, -2.9], "Ge70": [-2.39, 1.18, -2.9], "Ge103": [1.13, 2.4, 2.92], "Ge67": [2.39, -1.18, -2.9], "Ge102": [-1.13, -2.4, 2.92], "Ge107": [2.36, -1.23, 2.92], "Ge110": [-2.36, 1.23, 2.92], "Ge73": [0.55, 4.22, -1.44]}}, "change of HSE06's formation energy in a cell of twice the area, eV": 0.04}, {"charge": "−2", "formation_energy_eV": {"HSE06": 2.06, "HISS": 3.2, "r²SCAN": 1.58}, "in_HSE06": {"net_spin_moment_mu_B": 0, "atoms": [{"atom": "Ge78", "bonds_angstrom": {"Ge67": 2.456, "Ge63": 2.464, "Ge88": 2.558, "Ge72": 2.749}, "bond_angles_degrees": [99.1, 99.2, 99.8, 100.5, 102.9, 147.3], "iao_charge": 0.02, "iao_charge_in_the_clean_stack": 0.0}, {"atom": "Ge72", "bonds_angstrom": {"Ge70": 2.456, "Ge62": 2.464, "Ge90": 2.558, "Ge78": 2.749}, "bond_angles_degrees": [99.1, 99.3, 99.8, 100.4, 102.9, 147.3], "iao_charge": 0.02, "iao_charge_in_the_clean_stack": 0.0}, {"atom": "Ge93", "bonds_angstrom": {"Ge110": 2.464, "Ge103": 2.48, "Ge86": 2.488}, "bond_angles_degrees": [92.6, 98.3, 99.1], "iao_charge": -0.16, "iao_charge_in_the_clean_stack": 0.0}, {"atom": "Ge97", "bonds_angstrom": {"Ge107": 2.464, "Ge102": 2.48, "Ge87": 2.489}, "bond_angles_degrees": [92.5, 98.3, 99.2], "iao_charge": -0.16, "iao_charge_in_the_clean_stack": 0.0}], "distances_across_the_defect_angstrom": {"Ge78–Ge72": 2.75, "Ge93–Ge97": 3.02, "Ge72–Ge93": 3.28, "Ge78–Ge97": 3.28, "Ge72–Ge97": 3.33, "Ge78–Ge93": 3.34}, "new_bonds_angstrom": {"Ge72–Ge78": 2.75}, "largest_move_of_a_host_atom_angstrom": {"within 5 Å": 0.56, "beyond": 0.2}, "localised_orbitals": [{"eV": 0.16, "spin": "both", "filling": 1.0, "share_on_the_near_atoms": 0.52, "largest_shares": {"Ge93": 0.12, "Ge97": 0.12, "Ge86": 0.06, "Ge87": 0.06}}], "included_correction_for_periodic_images_eV": 0.09, "near_atoms_angstrom": {"Ge78": [1.31, 0.41, -1.37], "Ge72": [-1.31, -0.41, -1.37], "Ge97": [0.52, -1.42, 1.23], "Ge93": [-0.52, 1.42, 1.23], "Ge88": [3.35, 1.11, 0.01], "Ge90": [-3.35, -1.11, 0.01], "Ge86": [-1.23, 3.52, 0.1], "Ge87": [1.23, -3.52, 0.1], "Ge103": [1.07, 2.38, 2.88], "Ge102": [-1.07, -2.38, 2.88], "Ge63": [1.17, 2.36, -2.86], "Ge62": [-1.17, -2.36, -2.86], "Ge67": [2.39, -1.2, -2.88], "Ge70": [-2.39, 1.2, -2.88], "Ge107": [2.33, -1.28, 2.9], "Ge110": [-2.33, 1.28, 2.9], "Ge73": [0.53, 4.22, -1.43]}}, "change of HSE06's formation energy in a cell of twice the area, eV": 0.08, "higher_forms_without_the_electronic_search": {"r²SCAN": [{"eV_higher": 1.3, "net_spin_moment_mu_B": 0, "new_bonds_angstrom": {"Ge72–Ge78": 2.63, "Ge88–Ge93": 2.61, "Ge88–Ge97": 2.6}, "broken_bonds_angstrom": {"Ge75–Ge88": 3.82}}]}}], "charges_tried_and_not_held": {"r²SCAN": {"−3": "an electron lay in the stack's own empty states, wholly or in part", "−4": "an electron lay in the stack's own empty states, wholly or in part"}}, "agreement_of_the_functionals": {"formation_energies_of_one_sign": "3 of 3"}, "run_times": ["r²SCAN relaxation in our DFT code (240 atoms): 79 s on 16 vCPUs (AMD EPYC).", "search of the defect's forms with the learned potential PET-MAD, 2 runs (239 atoms): 225 to 354 s each on 16 vCPUs (AMD EPYC).", "r²SCAN single point with a search for lower states in our DFT code (240 atoms): 116 s on 32 vCPUs (AMD EPYC).", "r²SCAN rough single points on the proposed forms in our DFT code, 2 runs (239 atoms): 165 to 271 s each on 16 vCPUs (AMD EPYC 9755).", "r²SCAN relaxation in our DFT code, 15 runs (239 atoms): 11 to 19 s each on one H100.", "relaxations with a learned potential, and not DFT, 6 runs (239 atoms): 3 to 10 s each on one shared H100.", "r²SCAN single point with a search for lower states in our DFT code, 3 runs (239 atoms): 14 to 34 s each on one H100.", "HSE06 relaxation in our DFT code (240 atoms): 18 s on one H200.", "HSE06 single point with a search for lower states in our DFT code (240 atoms): 51 s on one H200.", "HSE06 relaxation in our DFT code, 7 runs (239 to 480 atoms): 19 to 132 s each on one H100.", "HSE06 single point with a search for lower states in our DFT code, 6 runs (239 atoms): 51 to 72 s each on one H100.", "HISS single point with a search for lower states in our DFT code, 3 runs (239 atoms): 65 to 69 s each on one H100.", "HISS single point with a search for lower states in our DFT code (240 atoms): 83 s on one H200.", "TASK single point with a search for lower states in our DFT code, 3 runs (239 atoms): 14 to 17 s each on one H100.", "TASK single point with a search for lower states in our DFT code (240 atoms): 118 s on 32 vCPUs (AMD EPYC)."]}